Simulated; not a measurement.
{"material": "Ag(111) on Al-ended AlB₂(10−14) (aluminium diboride structure)", "family": "metal films on borides", "design": {"metal": "Ag(111)", "substrate": "AlB2(10-14):Al"}, "interface": "Ag(111) on Al-ended AlB₂(10−14) (aluminium diboride structure)", "metal_structure": "fcc", "model": "A clean film on a clean face, at 0 K. It is strained to a common cell with at least six of its atoms to a layer, and never to a smaller one or a multiple of that, even where the two lattices match, so it usually meets the face at many different sites. The work of adhesion is the work to part them, or twice the metal's surface energy if that is less. The contact angle follows from it by the Young–Dupré equation.", "method": "r²SCAN+rVV10 with PAW at 450 eV, in the DFT code. The learned potential PET-MAD searched for the face's reconstruction and the film's placing, and DFT relaxed the lowest that it found, with the ceramic's lower half held and the film's outer layers rigid. There is no dipole correction. Each material's crystal and surface energy, and an insulator's band edges, were calculated once beforehand, and aren't among this design's timed runs.", "check_against_measurements": {"summary": "The work of adhesion was compared with published wetting, mostly read at second hand (Samsonov 1973, Passerone 2006 and 2007, and others). Nearly all is of liquid drops, whose works were divided by 0.78, the median ratio of the liquids' measured tensions to the calculated surface energies. On 18 pairs, changes were 1.21 J/m² off, against 1.36 for predicting none. All 18 were calculated to wet fully, though 13 were measured at over 90°, perhaps on oxidised faces. Each value is then twice the metal's surface energy, whatever the substrate. With one disputed pair, Cu on TiB₂, the method is no better than predicting no change. The height is unchecked. Those pairs are all on TiB₂, ZrB₂ and HfB₂, so the other borides are unchecked, as are films of Sb, Bi and compounds.", "properties": {"work of adhesion": {"bar": "missed, with an error in a change of 1.21 J/m² where at most 0.45 was allowed, and 55% of signs right where 80% were needed", "least_change_taken_as_resolved": "1.3 J/m²"}}}, "warnings": ["This face's ending names its highest atoms, or an ionic crystal's highest cation, which needn't make up its whole outer plane."], "work_of_adhesion_J_per_m2": 1.94, "work_to_part_J_per_m2": 1.94, "work_to_part_before_sides_relax_J_per_m2": 2.18, "work_to_part_by_PET_MAD_J_per_m2": 1.69, "given_back_as_sides_relax_J_per_m2": {"film": 0.13, "ceramic": 0.11}, "contact_angle_degrees": 55, "metal_surface_energy_J_per_m2": 1.24, "ceramic_surface_energy_mean_of_both_faces_J_per_m2": 1.82, "first_layer_above_highest_ceramic_atom_angstrom": 1.86, "first_layer_to_nearest_ceramic_atom": {"Ag–B": {"least_angstrom": 2.33, "mean_angstrom": 3.17, "film_atoms": 19, "film_atoms_near_the_least": 6, "near_means_within_angstrom": 0.35}, "Ag–Al": {"least_angstrom": 2.4, "mean_angstrom": 2.92, "film_atoms": 19, "film_atoms_near_the_least": 12, "near_means_within_angstrom": 0.35}}, "in_the_top_angstrom_of_a_cell_of_the_bare_face": "2 Al and 2 B", "area_angstrom2": 130.2, "film_principal_strains": [-0.0008, -0.0467], "angle_as_laid_between_film_shortest_in_plane_bond_and_face_shortest_repeat_degrees": 24.4, "k_mesh": [3, 3, 1], "crystals": ["AlB₂ is indexed in P6/mmm, with a = 2.994 Å, c = 3.259 Å, as DFT relaxed it. It started from the Materials Project's entry mp-944, which PET-MAD relaxed first."], "structure_relaxed_by_PET_MAD": {"cell_angstrom": [[5.777, -10.488, 0.0], [12.41, 0.0, 0.0], [0.0, 0.0, 28.124]], "elements": ["B", "B", "B", "B", "B", "B", "B", "B", "Al", "Al", "Al", "Al", "B", "B", "B", "B", "B", "B", "B", "B", "Al", "Al", "Al", "Al", "B", "B", "B", "B", "B", "B", "B", "B", "Al", "Al", "Al", "Al", "B", "B", "B", "B", "B", "B", "B", "B", "Al", "Al", "Al", "Al", "B", "B", "B", "B", "B", "B", "B", "B", "Al", "Al", "Al", "Al", "B", "B", "B", "B", "B", "B", "B", "B", "Al", "Al", "Al", "Al", "B", "B", "B", "B", "B", "B", "B", "B", "Al", "Al", "Al", "Al", "B", "B", "B", "B", "B", "B", "B", "B", "Al", "Al", "Al", "Al", "B", "B", "B", "B", "B", "B", "B", "B", "Al", "Al", "Al", "Al", "B", "B", "B", "B", "B", "B", "B", "B", "Al", "Al", "Al", "Al", "B", "B", "B", "B", "B", "B", "B", "B", "Al", "Al", "Al", "Al", "Ag", "Ag", "Ag", "Ag", "Ag", "Ag", "Ag", "Ag", "Ag", "Ag", "Ag", "Ag", "Ag", "Ag", "Ag", "Ag", "Ag", "Ag", "Ag", "Ag", "Ag", "Ag", "Ag", "Ag", "Ag", "Ag", "Ag", "Ag", "Ag", "Ag", "Ag", "Ag", "Ag", "Ag", "Ag", "Ag", "Ag", "Ag", "Ag", "Ag", "Ag", "Ag", "Ag", "Ag", "Ag", "Ag", "Ag", "Ag", "Ag", "Ag", "Ag", "Ag", "Ag", "Ag", "Ag", "Ag", "Ag", "Ag", "Ag", "Ag", "Ag", "Ag", "Ag", "Ag", "Ag", "Ag", "Ag", "Ag", "Ag", "Ag", "Ag", "Ag", "Ag", "Ag", "Ag", "Ag"], "positions_angstrom": [[14.884, -8.887, 5.5], [13.44, -6.265, 5.5], [11.996, -3.642, 5.5], [10.552, -1.02, 5.5], [14.822, -7.213, 5.593], [13.378, -4.591, 5.593], [11.933, -1.969, 5.593], [16.266, -9.835, 5.593], [5.706, -0.274, 5.824], [10.038, -8.14, 5.824], [8.594, -5.518, 5.824], [7.15, -2.896, 5.824], [1.026, -1.142, 6.111], [5.359, -9.008, 6.111], [3.915, -6.386, 6.111], [2.471, -3.764, 6.111], [2.433, -2.076, 6.35], [6.766, -9.943, 6.35], [5.321, -7.32, 6.35], [3.877, -4.698, 6.35], [12.947, -8.245, 6.282], [11.503, -5.623, 6.282], [10.059, -3.001, 6.282], [8.615, -0.379, 6.282], [3.913, -1.261, 6.819], [8.246, -9.128, 6.819], [6.802, -6.506, 6.819], [5.358, -3.884, 6.819], [9.671, -10.052, 7.11], [8.226, -7.43, 7.11], [6.782, -4.808, 7.11], [5.338, -2.186, 7.11], [15.938, -8.308, 7.319], [14.494, -5.686, 7.319], [13.049, -3.064, 7.319], [11.605, -0.442, 7.319], [11.137, -9.246, 7.637], [9.692, -6.624, 7.637], [8.248, -4.002, 7.637], [6.804, -1.379, 7.637], [12.573, -10.163, 7.9], [11.129, -7.541, 7.9], [9.684, -4.919, 7.9], [8.24, -2.297, 7.9], [2.075, -0.565, 8.029], [6.408, -8.431, 8.029], [4.964, -5.809, 8.029], [3.52, -3.187, 8.029], [14.021, -9.366, 8.394], [12.577, -6.744, 8.394], [11.133, -4.122, 8.394], [9.688, -1.499, 8.394], [14.004, -7.666, 8.673], [12.56, -5.044, 8.673], [11.116, -2.422, 8.673], [15.449, -10.288, 8.673], [4.921, -0.707, 8.899], [9.254, -8.573, 8.899], [7.81, -5.951, 8.899], [6.365, -3.329, 8.899], [15.458, -6.865, 9.158], [14.014, -4.242, 9.158], [12.57, -1.62, 9.158], [16.903, -9.487, 9.158], [1.605, -2.534, 9.417], [5.937, -10.4, 9.417], [4.493, -7.778, 9.417], [3.049, -5.156, 9.417], [12.123, -8.701, 9.675], [10.676, -6.077, 9.688], [9.237, -3.45, 9.682], [7.792, -0.836, 9.687], [3.044, -1.742, 9.946], [7.376, -9.609, 9.942], [5.931, -6.986, 9.943], [4.486, -4.366, 9.946], [3.038, -0.036, 10.192], [7.373, -7.904, 10.167], [5.926, -5.28, 10.178], [4.484, -2.662, 10.183], [15.007, -8.819, 10.427], [13.57, -6.189, 10.426], [12.125, -3.566, 10.43], [10.679, -0.948, 10.439], [10.243, -9.738, 10.725], [8.795, -7.118, 10.73], [7.351, -4.492, 10.724], [5.91, -1.876, 10.735], [5.872, -0.185, 11.076], [10.204, -8.05, 11.075], [8.764, -5.424, 11.071], [7.341, -2.796, 11.015], [1.149, -1.071, 11.246], [5.467, -8.943, 11.239], [4.024, -6.32, 11.248], [2.587, -3.696, 11.248], [13.119, -9.862, 11.509], [11.67, -7.234, 11.508], [10.235, -4.612, 11.507], [8.79, -1.998, 11.539], [13.129, -8.139, 11.698], [11.685, -5.524, 11.727], [10.242, -2.903, 11.746], [8.791, -0.289, 11.771], [4.007, -1.213, 12.158], [8.348, -9.008, 12.208], [6.888, -6.465, 12.134], [5.453, -3.813, 12.17], [14.589, -7.335, 12.181], [13.158, -4.71, 12.173], [11.717, -2.096, 12.186], [16.035, -9.958, 12.194], [16.022, -8.255, 12.469], [14.589, -5.633, 12.474], [13.149, -3.011, 12.471], [11.713, -0.378, 12.467], [11.314, -9.152, 12.807], [9.794, -6.507, 12.845], [8.344, -3.936, 12.792], [6.937, -1.359, 12.799], [2.168, -2.216, 13.046], [6.509, -10.069, 13.033], [5.055, -7.461, 12.985], [3.626, -4.832, 13.015], [2.159, -0.502, 13.186], [6.48, -8.374, 13.166], [5.052, -5.764, 13.194], [3.593, -3.139, 13.205], [14.243, -9.186, 13.409], [12.827, -6.569, 13.431], [11.398, -3.998, 13.443], [10.047, -1.345, 13.469], [12.664, -16.48, 15.076], [9.629, -9.926, 14.602], [15.207, -17.682, 15.337], [12.468, -13.717, 14.788], [12.197, -10.961, 15.182], [17.796, -18.733, 15.268], [15.011, -14.892, 15.22], [14.68, -12.124, 15.624], [14.575, -9.367, 15.783], [20.139, -17.072, 15.577], [17.562, -15.964, 15.557], [17.293, -13.175, 15.624], [17.132, -10.448, 15.44], [22.685, -18.181, 15.308], [19.897, -14.282, 15.3], [7.316, -11.534, 15.368], [12.866, -19.261, 15.389], [10.07, -15.412, 15.344], [9.911, -12.657, 15.342], [11.916, -17.939, 17.772], [8.927, -11.332, 17.766], [14.467, -19.084, 17.77], [11.694, -15.193, 17.689], [11.473, -12.452, 17.722], [11.225, -9.694, 17.649], [14.231, -16.326, 17.73], [13.998, -13.596, 17.854], [13.754, -10.813, 17.967], [19.344, -18.494, 17.959], [16.79, -17.435, 17.855], [16.56, -14.665, 17.908], [16.371, -11.86, 17.931], [16.229, -9.089, 17.916], [19.177, -15.708, 17.894], [18.983, -12.96, 17.838], [6.358, -10.222, 17.821], [21.769, -16.838, 17.837], [9.125, -14.093, 17.787], [5.352, -8.904, 20.271], [8.133, -12.768, 20.271], [7.919, -10.008, 20.271], [10.915, -16.632, 20.271], [10.701, -13.872, 20.271], [10.487, -11.112, 20.271], [13.482, -17.736, 20.271], [13.268, -14.976, 20.271], [13.054, -12.216, 20.271], [12.84, -9.456, 20.271], [16.05, -18.84, 20.271], [15.836, -16.08, 20.271], [15.622, -13.32, 20.271], [15.408, -10.56, 20.271], [18.403, -17.184, 20.271], [18.189, -14.424, 20.271], [17.975, -11.664, 20.271], [20.971, -18.288, 20.271], [20.757, -15.528, 20.271], [12.555, -16.448, 22.624], [9.559, -9.824, 22.624], [15.122, -17.552, 22.624], [12.341, -13.688, 22.624], [12.127, -10.928, 22.624], [17.69, -18.656, 22.624], [14.908, -14.792, 22.624], [14.694, -12.032, 22.624], [14.48, -9.272, 22.624], [20.044, -17.0, 22.624], [17.476, -15.896, 22.624], [17.262, -13.136, 22.624], [17.048, -10.376, 22.624], [22.611, -18.104, 22.624], [19.83, -14.24, 22.624], [7.206, -11.48, 22.624], [12.769, -19.208, 22.624], [9.987, -15.344, 22.624], [9.773, -12.584, 22.624]]}, "structure_relaxed_by_DFT": {"cell_angstrom": [[5.777, -10.488, 0.0], [12.41, 0.0, 0.0], [0.0, 0.0, 28.124]], "elements": ["B", "B", "B", "B", "B", "B", "B", "B", "Al", "Al", "Al", "Al", "B", "B", "B", "B", "B", "B", "B", "B", "Al", "Al", "Al", "Al", "B", "B", "B", "B", "B", "B", "B", "B", "Al", "Al", "Al", "Al", "B", "B", "B", "B", "B", "B", "B", "B", "Al", "Al", "Al", "Al", "B", "B", "B", "B", "B", "B", "B", "B", "Al", "Al", "Al", "Al", "B", "B", "B", "B", "B", "B", "B", "B", "Al", "Al", "Al", "Al", "B", "B", "B", "B", "B", "B", "B", "B", "Al", "Al", "Al", "Al", "B", "B", "B", "B", "B", "B", "B", "B", "Al", "Al", "Al", "Al", "B", "B", "B", "B", "B", "B", "B", "B", "Al", "Al", "Al", "Al", "B", "B", "B", "B", "B", "B", "B", "B", "Al", "Al", "Al", "Al", "B", "B", "B", "B", "B", "B", "B", "B", "Al", "Al", "Al", "Al", "Ag", "Ag", "Ag", "Ag", "Ag", "Ag", "Ag", "Ag", "Ag", "Ag", "Ag", "Ag", "Ag", "Ag", "Ag", "Ag", "Ag", "Ag", "Ag", "Ag", "Ag", "Ag", "Ag", "Ag", "Ag", "Ag", "Ag", "Ag", "Ag", "Ag", "Ag", "Ag", "Ag", "Ag", "Ag", "Ag", "Ag", "Ag", "Ag", "Ag", "Ag", "Ag", "Ag", "Ag", "Ag", "Ag", "Ag", "Ag", "Ag", "Ag", "Ag", "Ag", "Ag", "Ag", "Ag", "Ag", "Ag", "Ag", "Ag", "Ag", "Ag", "Ag", "Ag", "Ag", "Ag", "Ag", "Ag", "Ag", "Ag", "Ag", "Ag", "Ag", "Ag", "Ag", "Ag", "Ag"], "positions_angstrom": [[14.884, -8.887, 5.5], [13.44, -6.265, 5.5], [11.996, -3.642, 5.5], [10.552, -1.02, 5.5], [14.822, -7.213, 5.593], [13.378, -4.591, 5.593], [11.933, -1.969, 5.593], [16.266, -9.835, 5.593], [5.706, -0.274, 5.824], [10.038, -8.14, 5.824], [8.594, -5.518, 5.824], [7.15, -2.896, 5.824], [1.026, -1.142, 6.111], [5.359, -9.008, 6.111], [3.915, -6.386, 6.111], [2.471, -3.764, 6.111], [2.433, -2.076, 6.35], [6.766, -9.943, 6.35], [5.321, -7.32, 6.35], [3.877, -4.698, 6.35], [12.947, -8.245, 6.282], [11.503, -5.623, 6.282], [10.059, -3.001, 6.282], [8.615, -0.379, 6.282], [3.913, -1.261, 6.819], [8.246, -9.128, 6.819], [6.802, -6.506, 6.819], [5.358, -3.884, 6.819], [9.671, -10.052, 7.11], [8.226, -7.43, 7.11], [6.782, -4.808, 7.11], [5.338, -2.186, 7.11], [15.938, -8.308, 7.319], [14.494, -5.686, 7.319], [13.049, -3.064, 7.319], [11.605, -0.442, 7.319], [11.137, -9.246, 7.637], [9.692, -6.624, 7.637], [8.248, -4.002, 7.637], [6.804, -1.379, 7.637], [12.573, -10.163, 7.9], [11.129, -7.541, 7.9], [9.684, -4.919, 7.9], [8.24, -2.297, 7.9], [2.075, -0.565, 8.029], [6.408, -8.431, 8.029], [4.964, -5.809, 8.029], [3.52, -3.187, 8.029], [14.021, -9.366, 8.394], [12.577, -6.744, 8.394], [11.133, -4.122, 8.394], [9.688, -1.499, 8.394], [14.004, -7.666, 8.673], [12.56, -5.044, 8.673], [11.116, -2.422, 8.673], [15.449, -10.288, 8.673], [4.921, -0.707, 8.899], [9.254, -8.573, 8.899], [7.81, -5.951, 8.899], [6.365, -3.329, 8.899], [15.458, -6.865, 9.158], [14.014, -4.242, 9.158], [12.57, -1.62, 9.158], [16.903, -9.487, 9.158], [1.605, -2.534, 9.417], [5.937, -10.4, 9.417], [4.493, -7.778, 9.417], [3.049, -5.156, 9.417], [12.144, -8.688, 9.658], [10.702, -6.072, 9.666], [9.259, -3.444, 9.663], [7.815, -0.824, 9.669], [3.052, -1.737, 9.94], [7.383, -9.602, 9.938], [5.941, -6.978, 9.927], [4.496, -4.359, 9.933], [3.047, -0.03, 10.222], [7.381, -7.894, 10.191], [5.936, -5.272, 10.196], [4.49, -2.655, 10.206], [15.036, -8.81, 10.404], [13.598, -6.183, 10.403], [12.15, -3.557, 10.406], [10.707, -0.939, 10.416], [10.258, -9.729, 10.75], [8.818, -7.105, 10.726], [7.367, -4.484, 10.74], [5.923, -1.867, 10.761], [5.908, -0.168, 11.053], [10.238, -8.028, 11.046], [8.795, -5.41, 11.04], [7.356, -2.787, 11.031], [1.168, -1.072, 11.246], [5.478, -8.946, 11.226], [4.043, -6.319, 11.235], [2.604, -3.692, 11.237], [13.149, -9.851, 11.489], [11.696, -7.224, 11.49], [10.261, -4.6, 11.477], [8.815, -1.986, 11.509], [13.148, -8.134, 11.694], [11.703, -5.516, 11.712], [10.263, -2.896, 11.717], [8.82, -0.277, 11.732], [4.057, -1.218, 12.182], [8.378, -9.017, 12.168], [6.937, -6.452, 12.149], [5.504, -3.805, 12.212], [14.608, -7.332, 12.181], [13.176, -4.706, 12.167], [11.733, -2.096, 12.185], [16.057, -9.957, 12.192], [16.041, -8.253, 12.448], [14.609, -5.631, 12.432], [13.167, -3.009, 12.448], [11.732, -0.378, 12.447], [11.338, -9.153, 12.832], [9.827, -6.478, 12.88], [8.364, -3.926, 12.83], [7.004, -1.346, 12.861], [2.198, -2.212, 13.025], [6.541, -10.064, 13.011], [5.088, -7.457, 12.951], [3.657, -4.834, 12.978], [2.19, -0.503, 13.182], [6.519, -8.363, 13.114], [5.082, -5.765, 13.16], [3.626, -3.145, 13.177], [14.26, -9.193, 13.398], [12.853, -6.564, 13.416], [11.412, -3.992, 13.426], [10.077, -1.343, 13.46], [12.643, -16.481, 15.178], [9.614, -9.951, 14.581], [15.191, -17.73, 15.333], [12.454, -13.723, 14.872], [12.166, -10.955, 15.226], [17.8, -18.744, 15.273], [15.018, -14.919, 15.231], [14.659, -12.124, 15.59], [14.593, -9.37, 15.77], [20.128, -17.091, 15.563], [17.549, -15.981, 15.533], [17.274, -13.178, 15.601], [17.122, -10.455, 15.459], [22.689, -18.189, 15.258], [19.88, -14.297, 15.307], [7.286, -11.556, 15.342], [12.838, -19.289, 15.354], [10.036, -15.433, 15.303], [9.876, -12.681, 15.343], [11.914, -17.931, 17.719], [8.925, -11.321, 17.706], [14.453, -19.079, 17.723], [11.686, -15.181, 17.623], [11.47, -12.447, 17.66], [11.214, -9.686, 17.648], [14.227, -16.32, 17.678], [13.991, -13.592, 17.794], [13.743, -10.809, 17.912], [19.329, -18.493, 17.905], [16.779, -17.431, 17.806], [16.547, -14.662, 17.858], [16.354, -11.852, 17.884], [16.235, -9.068, 17.869], [19.171, -15.703, 17.838], [18.974, -12.955, 17.788], [6.357, -10.22, 17.782], [21.769, -16.825, 17.782], [9.121, -14.084, 17.753], [5.355, -8.901, 20.182], [8.137, -12.765, 20.182], [7.923, -10.005, 20.182], [10.918, -16.629, 20.182], [10.704, -13.869, 20.182], [10.49, -11.109, 20.182], [13.486, -17.733, 20.182], [13.272, -14.973, 20.182], [13.058, -12.213, 20.182], [12.844, -9.453, 20.182], [16.053, -18.837, 20.182], [15.839, -16.077, 20.182], [15.625, -13.317, 20.182], [15.411, -10.557, 20.182], [18.407, -17.181, 20.182], [18.193, -14.421, 20.182], [17.979, -11.661, 20.182], [20.974, -18.285, 20.182], [20.76, -15.525, 20.182], [12.559, -16.445, 22.535], [9.563, -9.821, 22.535], [15.126, -17.549, 22.535], [12.345, -13.685, 22.535], [12.131, -10.925, 22.535], [17.694, -18.653, 22.535], [14.912, -14.789, 22.535], [14.698, -12.029, 22.535], [14.484, -9.269, 22.535], [20.047, -16.997, 22.535], [17.48, -15.893, 22.535], [17.266, -13.133, 22.535], [17.052, -10.373, 22.535], [22.615, -18.101, 22.535], [19.833, -14.237, 22.535], [7.21, -11.477, 22.535], [12.772, -19.205, 22.535], [9.991, -15.341, 22.535], [9.777, -12.581, 22.535]]}, "run_times": ["search of a film's placings with PET-MAD (208 atoms): 155 s on 16 vCPUs (AMD EPYC).", "r²SCAN+rVV10 relaxation of a slab, 5 runs (76 to 208 atoms): 99 to 777 s each on 16 vCPUs (AMD EPYC, Intel Xeon)."]}